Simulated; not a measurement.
{"formula": "CaAu2F8", "space_group": "I422", "property": "large polarons", "method": {"name": "r²SCAN, by Fröhlich's model and Feynman's solution of it, from the band masses, the Born charges and the vibrations at Γ", "program": "dft", "known_error": "In our tests on six simple semiconductors and halides, the electrons' coupling lay within 20% of the value that follows from measurements in five (listed by Devreese, arXiv:cond-mat/0004497) and was half of it in CuCl (whose measured phonon we took from memory), and holes, edges of d or f bands and compounds of Pb, Bi or Po weren't tested."}, "notes": ["Spin–orbit coupling is left out. Where an edge is made of the levels of Au, other than s levels, it can change that carrier's mass severalfold, and the other values change with the mass.", "Masses are in electron masses, at the polar phonons' energy from each band edge, and α is the Fröhlich coupling. The model leaves out short-range forces, which can trap a carrier whatever its α.", "Here k is in the reciprocal vectors of the cell that is given.", "The remaining notes are on the crystal's structure and ground state.", "In our tests on compounds of Rh, Ir, Pd, Pt or Au with oxygen or a halogen, the gap in r²SCAN was typically 30 to 50% narrower than HSE06's, which may itself be too wide."], "caution": "The crystal's structure or ground state is in some doubt; see the notes after the results.", "values": {"electron_frohlich_coupling": 5.12, "electron_polaron_binding_meV": 242, "electron_polaron_mass_m_e": null, "hole_frohlich_coupling": null, "hole_polaron_binding_meV": null, "hole_polaron_mass_m_e": null, "mean_longitudinal_polar_phonon_meV": 44}, "structure": {"cell": {"a": 5.62, "c": 10.505}, "sites": [["Ca", "2a", 0, 0, 0], ["Au", "4d", 0, 0.5, 0.25], ["F", "16k", 0.1642, 0.3173, 0.8793]], "relaxed_in": "r²SCAN", "starting_structure": "a calculated one, made by putting other elements into a structure from the Materials Project or the Crystallography Open Database and relaxing it with the learned potential PET-OMat"}, "ground_state": {"method": "r²SCAN", "program": "dft", "energy_above_hull_meV_per_atom": 15, "magnetic_order": "none"}, "notes_on_the_results": {"notes": ["ε∞ is 2.55 and ε₀ is 4.65, and 1/ε∞ − 1/ε₀, as a mean over directions, is 0.177. The longitudinal polar modes that screen most lie between 24 and 77 meV. One mean stands for them only roughly.", "Electrons, at the zone-boundary point k = (0.5, 0.5, 0): the conductivity mass is 2.2, and α uses ⟨√m⟩² = 2.5. Summed over the polar modes, α is 5.12, and with a mean phonon of 44 meV the length √(ħ/2mω) is 5.9 Å. The polaron is bound by 242 meV, and its mass is 16. With the band's anisotropy, the coupling is taken to add to the polaron's mass as α = 6.07 would in a round band. By direction and band, the masses run from about 1.1 to 6.8 or more, so one mass stands for them only roughly. The polaron's mass counts as no value, since at so strong a coupling it rises steeply with any error in α, and the carrier may trap itself.", "Holes, at the zone-boundary point k = (0.5, 0.5, 0): the conductivity mass is 2.4, and α uses ⟨√m⟩² = 2.4. Summed over the polar modes, α is 4.99, and with a mean phonon of 44 meV the length √(ħ/2mω) is 6.0 Å. The polaron is bound by 237 meV, and its mass is 9.4. So heavy a carrier, with so short a length, may really be a small polaron, which this model doesn't describe. None of these numbers for the holes counts as a value, since in r²SCAN another valley at the zone-boundary point k = (0, 0, 1), or a flat stretch of the band, lies within 0.05 eV of their edge, and the model leaves that out.", "The remaining notes are on the crystal's structure and ground state.", "The crystal lies 15 meV per atom above another structure of this formula, one built by analogy with a form of CdAu₂F₈, in space group P4/mcc."]}, "run_times": {"this_property": ["r²SCAN DFPT Γ-point phonons, permittivity and Born charges with their ground state (11 atoms, 5×5×5 k-mesh, further k-points of its own for the field's response): 25 s on 16 vCPUs (AMD EPYC).", "r²SCAN single point with band energies, 4 runs (11 atoms, 75 k-points): from 8 s (bands at 3 k-points) to 15 s (bands at 42 k-points) on 4 vCPUs (AMD EPYC), summing to 40 s.", "Together these used 9.3 vCPU-minutes."]}}